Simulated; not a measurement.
{"formula": "Cs3K2PuF9", "space_group": "P-3m1", "property": "refractive index and optical absorption", "method": {"name": "r²SCAN by independent particles, moved to HSE06's gap, without excitons, local fields, phonons or spin–orbit coupling", "program": "dft", "known_error": "We have no test on magnets, and in our tests on 54 other crystals with direct gaps over 1.2 eV, it missed the refractive index measured below the gap by 3% on average."}, "notes": ["Spin–orbit coupling, which is left out, splits a partly filled f shell, and may change the gap and this spectrum markedly.", "The onsets share the error of HSE06's gap. We have no test on such magnets, and in our tests on four magnetic dioxides of actinides HSE06 missed the measured gap by 0.3 eV on average.", "The remaining notes are on the crystal's structure and ground state.", "A partly filled 5f shell has several states in r²SCAN, and a calculation can end in one that is up to 0.1 eV per atom above the lowest, with another gap and another ranking of the magnetic orders.", "r²SCAN puts the filled 5f levels of plutonium too high and the empty ones too low, so the real gap may be much wider than r²SCAN's, as it was by 1.5 to 2 eV in our tests of three dioxides.", "r²SCAN can choose the wrong magnetic order, or give one to a crystal that really has none."], "caution": "Some of these results are doubtful; see the notes after them.", "values": {"refractive_index_at_long_wavelengths": 1.45, "electronic_permittivity": 2.09, "refractive_index_at_589_nm": 1.45, "refractive_index_at_589_nm_by_polarisation": {"across c": 1.45, "along c": 1.47}, "birefringence_at_long_wavelengths": 0.019, "birefringence_at_589_nm": 0.021, "abbe_number": 84, "onset_of_direct_absorption_at_1_per_μm_eV": 5.66, "onset_above_band_gap_eV": 1.68, "onset_of_direct_absorption_at_10_per_μm_eV": 7.72, "direct_absorption_at_589_nm_per_μm": 0, "efficiency_of_an_ideal_solar_cell_0.5_μm_thick_by_direct_absorption_percent": 0.0}, "structure": {"cell": {"a": 6.782, "c": 8.641}, "sites": [["Cs", "1a", 0, 0, 0], ["Cs", "2d", "1/3", "2/3", 0.242], ["K", "2d", "1/3", "2/3", 0.8171], ["Pu", "1b", 0, 0, 0.5], ["F", "3e", 0.5, 0, 0], ["F", "6i", 0.1444, 0.8556, 0.6541]], "relaxed_in": "r²SCAN", "starting_structure": "a calculated one from the Alexandria database"}, "ground_state": {"method": "r²SCAN", "program": "dft", "energy_above_hull_meV_per_atom": 37, "magnetic_order": "ferromagnetic", "kind_of_order_is_decided_in_this_method": false}, "notes_on_the_results": {"notes": ["Every transition is moved up by 2.51 eV, which makes the least direct gap 3.99 eV, as in HSE06. That is also its band gap, to within 0.02 eV.", "The transition across r²SCAN's least direct gap, at L, is forbidden or nearly so: its Kane energy 2|p|²/m is under 0.01 eV. No transition at that point up to 3.0 eV higher has a mean Kane energy of 1 eV.", "Direct absorption that is under 1 per μm, but can still matter in a thick piece, begins at the least direct gap of 3.99 eV.", "Some polarisation reaches 1 per μm at 5.13 eV, but from 5.17 to 5.65 eV none does, and only at 5.66 eV do they all. By axis, it is first reached at 5.65 eV across c and 5.13 eV along c. In between, the strongest absorption falls back to 0.00 per μm, at 5.39 eV.", "Up to 11 eV, the mean ε₂, smoothed by 0.1 eV, has 5 peaks, of which the lowest in energy and the most prominent are 0.31 at 7.8 eV, 1.6 at 9.4 eV, 0.79 at 10.0 eV and 1.0 at 10.4 eV.", "The shift exceeds the gap that it corrects, so the strength of the absorption near the edge is uncertain. Where that absorption is strong, the index is uncertain too, even at long wavelengths. In a magnet one shift for all transitions is crude, and those within an ion's own shell, which colour many such crystals, are missing. With Pu, spin–orbit coupling could lower the edge by anything from almost nothing to about 1.2 eV, and no value from this spectrum is corrected for that. If p, d or f levels of Pu form a band edge, spin–orbit coupling mixes them, which can brighten a weak or forbidden transition, though not one that parity forbids, and can shrink the spread between polarisations. r²SCAN misplaces the f levels of Pu, so the transitions from or to them are unreliable.", "A weaker band lies below the main absorption, and the onset at 1 per μm may be either's.", "The remaining notes are on the crystal's structure and ground state.", "The ground state's moments on plutonium are the spins alone, without the orbital moments that spin–orbit coupling brings. The real moments on plutonium, and their order, may be quite different, or they may vanish.", "The magnetic order is undecided, since the lowest states are too close to rank with confidence."]}, "run_times": {"this_property": ["HSE06 single point with band energies, 2 runs (15 atoms, 18 k-points, bands at 2 k-points, spin-polarised): 72 to 74 s each on 16 vCPUs (AMD EPYC).", "PBEsol+U single point, 2 runs (15 atoms, 9 k-points, spin-polarised): 6 to 11 s each on 4 vCPUs.", "PBEsol+U search for the lowest filling of the orbitals (15 atoms, 9 k-points, spin-polarised, light settings): 42 s on 4 vCPUs (Intel Xeon).", "r²SCAN single point with independent-particle optics, 2 runs (15 atoms, 144 k-points, spin-polarised): 49 s (1 k-point for the optics, 35 empty bands) and 8.4 min (77 empty bands, k·p interpolation between the k-points) on 16 vCPUs (Intel Xeon).", "Together these used 3.2 vCPU-hours."]}}